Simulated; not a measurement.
{"formula": "C4H10O6Zn", "space_group": "C2/c", "property": "effective masses", "method": {"name": "r²SCAN+rVV10 without spin–orbit coupling or phonons, as the bare bands' conductivity masses, averaged over each edge's carriers at 300 K", "program": "The DFT code and BoltzTraP2 26.3.1"}, "notes": ["A carrier's mass is the harmonic mean over directions.", "The distance to the next band is the least at one k-point, among the states within 0.1 eV of the edge.", "Values are capped at 50 mₑ. A heavier mass is only rough, and the interpolation's noise can make it far too light.", "Coordinates of k are in the reciprocal axes of the conventional cell.", "The remaining notes are on the crystal's structure and ground state.", "In a crystal of molecules, the gap in r²SCAN+rVV10 was typically 35 to 45% narrower than by G₀W₀ in our tests."], "caution": "Some of these results are doubtful; see the notes after them.", "structure": {"cell": {"a": 13.796, "b": 5.242, "c": 10.86, "beta": 102.13}, "sites": [["Zn", "4e", 0, 0.1368, 0.25], ["H", "8f", 0.0794, 0.1445, 0.9415], ["H", "8f", 0.101, 0.2766, 0.8186], ["H", "8f", 0.1624, 0.2128, 0.6193], ["H", "8f", 0.1471, 0.4088, 0.4824], ["H", "8f", 0.2475, 0.4601, 0.6116], ["C", "8f", 0.1099, 0.4121, 0.1444], ["C", "8f", 0.1692, 0.4059, 0.5846], ["O", "8f", 0.0638, 0.2257, 0.0845], ["O", "8f", 0.0927, 0.1081, 0.8569], ["O", "8f", 0.1055, 0.4403, 0.2594]], "relaxed_in": "r²SCAN+rVV10", "starting_structure": "a measured one from the Crystallography Open Database"}, "values": {"electron_mass_mₑ": 1.6, "electron_masses_by_direction_mₑ": {"at 6° from the normal to the ab plane": 0.97, "at 6° from a": 1.5, "along b": 5.2}, "electron_density_of_states_mass_mₑ": 1.5, "effective_density_of_conduction_states_at_300_K_per_cm3": 4.5e+19, "conduction_bottom_at": "Γ", "distance_to_the_next_conduction_band_eV": 0.09, "hole_mass_mₑ": 9.6, "hole_masses_by_direction_mₑ": {"along b": 5.1, "along c": 8.9, "normal to the bc plane": "over 50"}, "hole_density_of_states_mass_mₑ": 11, "effective_density_of_valence_states_at_300_K_per_cm3": 8.9e+20, "valence_top_at": "zone-boundary point k = (1, 0, 0)", "distance_to_the_next_valence_band_eV": 0.0}, "ground_state": {"method": "r²SCAN+rVV10", "program": "dft", "energy_above_hull_meV_per_atom": 71, "magnetic_order": "none"}, "notes_on_the_results": {"notes": ["Holes, whose edge lies at the zone-boundary point k = (1, 0, 0): 5.12 mₑ along b, 8.91 along c and 310 normal to the bc plane, with a harmonic mean of 9.65. Their density-of-states mass, with all bands and valleys, is 10.8 mₑ. At the edge's own wavevector, the next band lies 0.16 eV lower. Among the states within 0.1 eV of the edge, that vertical distance falls to zero.", "The remaining notes are on the crystal's structure and ground state.", "Its volume ends 7% smaller than in the measured structure from which it began. The calculation leaves out thermal and zero-point expansion."], "on_the_method": {"known_error": "We have no test on crystals of molecules or on bands as narrow as its holes', whose masses depend strongly on the functional, and whose real carriers often hop as small polarons."}}, "run_times": {"this_property": ["r²SCAN+rVV10 single point with band energies, 5 runs (42 atoms, 30 k-points): from 14 s (bands at 50 k-points) to 65 s (bands at 320 k-points) on 16 vCPUs (Intel Xeon), summing to 3.0 min.", "BoltzTraP2, band interpolation and Boltzmann transport (42 atoms, 8 bands, 576 irreducible k-points): 5 s on 4 vCPUs (AMD EPYC).", "Together these used 49 vCPU-minutes."]}}